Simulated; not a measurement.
{"title": "Co-reactant's ligand exchange, on α-cristobalite SiO₂(101) with 4.9 single silanols per nm²: first HfCp(NMe₂)₃ binds at O–H and loses NMe₂ as HNMe₂; and in this step H₂S replaces the grafted group's NMe₂ with SH, releasing HNMe₂", "sort": "co-reactant's ligand exchange", "process": "Steps of this sort occur in a co-reactant's half-cycle of atomic layer deposition. These molecules and this surface are one of many combinations that were calculated for comparison, and need not be a working process.", "equation": "O–Hf(C₅H₅)(NMe₂)₂* + H₂S → O–Hf(C₅H₅)(NMe₂)(SH)* + HNMe₂", "notation": "A star marks what is bound to the surface. The atoms before a grafted atom count the surface's hydrogens that its ligands have taken, and it may be bonded to more. Cp is cyclopentadienyl and NMe₂ is dimethylamido.", "surface": "α-cristobalite SiO₂(101) with 4.9 single silanols per nm², carrying the product of O–H* + HfCp(NMe₂)₃ → O–Hf(C₅H₅)(NMe₂)₂* + HNMe₂. Its Hf atom is bonded to one O of the face's own", "molecules": ["HfCp(NMe₂)₃, (cyclopentadienyl)tris(dimethylamido)hafnium", "H₂S, hydrogen sulfide", "HNMe₂, dimethylamine"], "series": [{"series": "on α-cristobalite SiO₂(101) with 4.9 single silanols per nm²: first M(C₅H₅)(NMe₂)₃ binds at O–H and loses NMe₂ as HNMe₂; and in this step H₂S replaces the grafted group's NMe₂ with SH, releasing HNMe₂", "what_changes": "the central atom M", "here": "Hf"}, {"series": "on α-cristobalite SiO₂(101) with 4.9 single silanols per nm²: first a precursor of Hf binds at O–H and loses NMe₂ as HNMe₂; and in this step H₂S replaces the grafted group's NMe₂ with SH, releasing HNMe₂", "what_changes": "the rest of the precursor", "here": "HfCp(NMe₂)₃"}, {"series": "on α-cristobalite SiO₂(101) with 4.9 single silanols per nm²: first HfCp(NMe₂)₃ binds at O–H and loses NMe₂ as HNMe₂; and in this step HY replaces the grafted group's NMe₂ with Y, releasing HNMe₂", "what_changes": "the molecule HY", "here": "H₂S"}], "method": {"slab": "The slab was cut from the bulk crystal, with two sheets of tetrahedra. Its lowest layers are held at the bulk's places, and their cut bonds are capped with H. Its top was annealed with the learned potential PET-MAD-S 1.6, and r²SCAN+rVV10 then chose among several forms. The cell has r²SCAN+rVV10's own lattice constants. For this record DFT relaxed all but the 40 held atoms of the slab's 140 (HfSi₃₂C₉H₃₂N₂O₆₄), in a periodic cell of 12.86 by 12.86 Å at 99° (1.63 nm²) that is 27.5 Å high.", "dft": "Plane-wave PAW DFT in our DFT code, with a cutoff of 540 eV (around which the plane waves fade out), the Γ point alone, Gaussian smearing of 0.01 eV and a dipole correction. Each gas is one molecule in a box, at the same cutoff. Structures were converged on r²SCAN+rVV10's own forces, to 0.03 eV/Å unless a doubt says otherwise, by our optimiser, in which a learned potential only chooses the next point. Each energy is then a single point with a search for lower electronic states, magnetic ones included. The values in HSE06-D3(BJ), rev-vdW-DF2, RPBE and ωB97M-V are such single points on r²SCAN+rVV10's structures, and not those methods' own minima or saddles. RPBE has no dispersion term, so can put a state that dispersion binds, as it does a large adsorbed molecule, far too high.", "search": "Paths were searched with the potential PET-MAD (PET-MAD-S 1.6, learned from r²SCAN without spin), with D3(BJ) added. From 6 choices of reacting atoms it relaxed 296 poses with the bonds half made, tried to climb from 43 of them to saddles, and drove the bonds from 20 other starts, and found 46 paths, repeats included. The choices were of these sorts: at the grafted Hf, with the molecule's hydrogen going straight to the NMe₂; at the grafted Hf, with the molecule's proton passed on by an OH bonded to one Si. A second learned potential made 157 further searches for saddles and relaxed 200 poses of the adsorbed gas. The path that is given began as the second potential's proposal. 8 of the lowest paths were then tried in DFT. The record gives one that runs downhill from the gas if there is one, and otherwise the lowest, preferring those without side reactions. Each saddle has a negative curvature in DFT, and was followed down on both sides. A lower path, or another reaction altogether, may exist. Any barrier between the gas and the path's start wasn't searched for in DFT.", "zero_point_terms": "They are harmonic, from the vibrations of 13 atoms at and around the reacting bonds, with all the others held. Each is for r²SCAN+rVV10's own states, and needn't suit a method whose value is between others.", "warnings": "The optimiser's points go through the program's interface for dynamics, which can warn of a trajectory's energy whenever the search jumps to an unrelated structure. A real change of electronic state at a given structure shows against its single point, and is then listed as a doubt."}, "known_errors": ["This sort of step missed our check against measurements. Against 4 measured apparent activation energies, of silanes with silica's OH and of water with Al–CH₃, with zero-point terms added, r²SCAN+rVV10 was off by 0.27 eV on average (31% of their mean size), and too low in 2. On the same structures the error was 0.26 eV (30%) in HSE06-D3(BJ), 0.28 eV (33%) in rev-vdW-DF2, 0.48 eV (56%) in RPBE. Of 5 differences over 0.3 eV between those cases, r²SCAN+rVV10 had the right sign in 3, and was off by 0.45 eV (55%) on average. One reference was measured in supercritical CO₂, and one is our slope through two measured rates. No barrier of a metal precursor, or on a nitride, was checked. As a rough test of energies, one molecule's ligand exchanges in r²SCAN+rVV10 released this share of a whole cycle's measured heat, which includes the film's condensation: 72% for Al₂O₃.", "In 97 random steps of this kind, searched with one potential, a second search with twice the tries found a path more than 0.1 eV lower, or one with no barrier, in 16, where barriers averaged 0.9 eV. Three slower ones hadn't ended, and neither search can find a mechanism that wasn't among its routes.", "On our structures, mostly of non-metals, VASP's single points repeated 133 of r²SCAN+rVV10's barriers to 0.008 eV on average (1% of their mean size), and 159 reaction energies to 0.012 eV (1%). A finer k-mesh moved such values by under 0.01 eV on average (under 1%), and by 0.17 eV at most.", "Energies are electronic ones, extrapolated to no smearing, with no zero-point, thermal or entropy terms and no spin–orbit coupling. They hold for this slab and coverage, and the slab's size wasn't varied for this case."], "doubts": ["Some of these results are doubtful; see the notes after them."], "reacting_bonds": {"site_and_mechanism": "at the grafted Hf, with the molecule's hydrogen going straight to the NMe₂", "bonds_to_form": ["H142–N133", "Hf112–S141"], "bonds_to_break": ["S141–H142"], "bonds_free_to_break_or_stay": ["Hf112–N133"]}, "outcome": "One saddle was found on the path.", "values": [{"quantity": "barrier"}, {"quantity": "saddle's energy from the gas"}, {"quantity": "reverse barrier"}, {"quantity": "adsorption energy", "definition": "The energy of the adsorbed complex less that of the reactants apart. It's negative where the gas binds, before it reacts. Only places near the reacting sites were searched.", "eV": {"r²SCAN+rVV10": -0.45, "HSE06-D3(BJ)": -0.5, "rev-vdW-DF2": -0.42, "RPBE": 0.01, "ωB97M-V": -0.41}, "agreement": "The slab's 4 methods with dispersion agree on the sign, and span 0.09 eV, or 20% of r²SCAN+rVV10's value.", "zero_point_term_to_add_eV": {"r²SCAN+rVV10": 0.07}}, {"quantity": "reaction energy", "definition": "The energy of the products apart less that of the reactants apart. It's negative where the step releases energy. The surface after was relaxed from this path's end, and may not be in its lowest form.", "eV": {"r²SCAN+rVV10": -0.2, "HSE06-D3(BJ)": -0.32, "rev-vdW-DF2": -0.2, "RPBE": -0.58, "ωB97M-V": -0.2}, "agreement": "The slab's 4 methods with dispersion agree on the sign, and span 0.12 eV, or 60% of r²SCAN+rVV10's value. RPBE, without dispersion, has the same sign as r²SCAN+rVV10.", "zero_point_term_to_add_eV": {"r²SCAN+rVV10": 0.11}}, {"quantity": "reaction energy to the lowest product found", "definition": "The same equation's energy, to the lowest product of a separate search over sites and conformers, which a learned potential proposed and DFT relaxed. No path to that product was calculated. This case's series take this value. Its route or site, before it relaxed: at the grafted Hf, with the molecule's proton passed on by an OH bonded to one Si.", "eV": {"r²SCAN+rVV10": -0.4, "HSE06-D3(BJ)": -0.52, "rev-vdW-DF2": -0.37, "RPBE": -0.74, "ωB97M-V": -0.4}, "agreement": "The slab's 4 methods with dispersion agree on the sign, and span 0.15 eV, or 38% of r²SCAN+rVV10's value. RPBE, without dispersion, has the same sign as r²SCAN+rVV10."}, {"quantity": "reaction energy before anything leaves", "definition": "The energy of the path's end less that of the reactants apart.", "eV": {"r²SCAN+rVV10": -0.69, "HSE06-D3(BJ)": -0.69, "rev-vdW-DF2": -0.52, "RPBE": 0.32, "ωB97M-V": -0.77}, "agreement": "The slab's 4 methods with dispersion agree on the sign, and span 0.25 eV, or 36% of r²SCAN+rVV10's value. RPBE, without dispersion, has the opposite sign to r²SCAN+rVV10.", "zero_point_term_to_add_eV": {"r²SCAN+rVV10": 0.24}}, {"quantity": "desorption energy of what leaves", "definition": "The energy of the products apart less that of the path's end. It includes the surface's relaxation afterwards, and no barrier to it was searched for.", "eV": {"r²SCAN+rVV10": 0.49, "HSE06-D3(BJ)": 0.37, "rev-vdW-DF2": 0.32, "RPBE": -0.9, "ωB97M-V": 0.57}, "agreement": "The slab's 4 methods with dispersion agree on the sign, and span 0.25 eV, or 51% of r²SCAN+rVV10's value. RPBE, without dispersion, has the opposite sign to r²SCAN+rVV10.", "zero_point_term_to_add_eV": {"r²SCAN+rVV10": -0.13}}], "states": {"about": "All of these are r²SCAN+rVV10's, unless a key names another method. An atom's number is its place in the cell, and a bonded neighbour is any atom within about 1.3 times the sum of the covalent radii, which at a saddle can be a mere contact. Energies count from the surface before the step, with any arriving gas far away. An imaginary wavenumber is from DFT's curvature along a direction that the optimiser's model gave, so its size is a lower limit. Stiff vibrations are the harmonic ones above 1300 cm⁻¹, of the atoms around the reacting bonds alone. A slab's gap and edges are those of the whole thin slab at its k-points, surface states and underside included, so they aren't the material's own. Where a molecule has no bound empty level, its LUMO is a state of its box. The dipole is the whole cell's, and is positive where its positive end is on top.", "in_order": [{"state": "the surface before the step", "is": "a minimum", "lengths_Å": {"Hf112–N133": 2.01}, "bonded_neighbours_Å": {"Hf112": "O98 1.98, N133 2.01, N124 2.10, C114 2.48, C113 2.48, C117 2.50, C115 2.51, C116 2.52, C134 2.80", "N133": "C132 1.44, C134 1.46, Hf112 2.01"}, "bader_charges_e": {"Hf112": 2.42, "N133": -1.25}, "gap_eV": {"r²SCAN+rVV10": 4.27, "HSE06-D3(BJ)": 5.05}, "band_edges_from_the_vacuum_eV": {"r²SCAN+rVV10": {"highest_filled": -5.33, "lowest_empty": -1.06}, "HSE06-D3(BJ)": {"highest_filled": -5.92, "lowest_empty": -0.87}}, "dipole_e_Å": 0.47}, {"state": "the arriving gas", "is": "a molecule of H₂S", "lengths_Å": {"S141–H142": 1.34}, "stiff_vibrations_per_cm": [2703, 2716], "bonded_neighbours_Å": {"S141": "H143 1.34, H142 1.34", "H142": "S141 1.34"}, "bader_charges_e": {"S141": 0.05, "H142": -0.03}, "homo_lumo_gap_eV": {"r²SCAN+rVV10": 6.17, "HSE06-D3(BJ)": 6.44}}, {"state": "the adsorbed complex", "is": "a minimum off the path, the lowest that was found with the gas whole, which may lie at another site", "energy_eV": -0.45, "lengths_Å": {"S141–H142": 1.35, "S141–H111": 2.34, "H142–O105": 2.08}, "bonded_neighbours_Å": {"O105": "H109 1.03, Si82 1.61", "H111": "O107 0.97", "S141": "H143 1.34, H142 1.35", "H142": "S141 1.35"}, "bader_charges_e": {"O105": -1.52, "H111": 0.61, "S141": -0.06, "H142": 0.07, "sum over the atoms from the gas": 0.03}, "gap_eV": {"r²SCAN+rVV10": 4.27, "HSE06-D3(BJ)": 5.08}, "dipole_e_Å": 0.46}, {"state": "the path's start", "is": "a minimum", "energy_eV": -0.22, "lengths_Å": {"H142–N133": 2.21, "Hf112–S141": 4.42, "S141–H142": 1.36, "Hf112–N133": 2.02}}, {"state": "the saddle", "is": "a saddle", "energy_eV": 0.19, "lengths_Å": {"H142–N133": 1.27, "Hf112–S141": 3.66, "S141–H142": 1.67, "Hf112–N133": 2.13}, "angles_deg": {"S141–H142–N133": 173, "Hf112–N133–H142": 94, "H142–S141–Hf112": 38, "N133–Hf112–S141": 53}, "imaginary_wavenumber_per_cm": 613, "bonded_neighbours_Å": {"Hf112": "O98 1.97, N124 2.09, N133 2.13, C114 2.46, C113 2.47, C115 2.49, C117 2.52, C116 2.52", "N133": "H142 1.27, C132 1.46, C134 1.47, Hf112 2.13", "S141": "H143 1.34, H142 1.67", "H142": "N133 1.27, S141 1.67"}, "bader_charges_e": {"Hf112": 2.44, "N133": -1.23, "S141": -0.48, "H142": 0.36}, "gap_eV": {"r²SCAN+rVV10": 3.25, "HSE06-D3(BJ)": 4.11}, "dipole_e_Å": -0.42}, {"state": "the path's end", "is": "a minimum", "energy_eV": -0.69, "lengths_Å": {"H142–N133": 1.02, "Hf112–S141": 2.62, "S141–H142": 2.51, "Hf112–N133": 2.34}, "bonded_neighbours_Å": {"Hf112": "O98 2.03, N124 2.13, N133 2.34, C114 2.45, C113 2.46, C115 2.52, C117 2.54, C116 2.56, S141 2.62", "N133": "H142 1.02, C132 1.47, C134 1.48, Hf112 2.34", "S141": "H143 1.34, Hf112 2.62", "H142": "N133 1.02"}, "bader_charges_e": {"Hf112": 2.42, "N133": -1.12, "S141": -0.55, "H142": 0.39}, "gap_eV": {"r²SCAN+rVV10": 3.68, "HSE06-D3(BJ)": 4.55}, "dipole_e_Å": 0.02}, {"state": "the surface after the step", "is": "a minimum", "lengths_Å": {"Hf112–S141": 2.45}, "stiff_vibrations_per_cm": [2712], "bonded_neighbours_Å": {"Hf112": "O98 1.94, N124 2.07, S141 2.45, C114 2.47, C113 2.49, C115 2.50, C117 2.52, C116 2.52", "S141": "H143 1.34, Hf112 2.45"}, "bader_charges_e": {"Hf112": 2.38, "S141": -0.53}, "gap_eV": {"r²SCAN+rVV10": 3.95, "HSE06-D3(BJ)": 4.9}, "band_edges_from_the_vacuum_eV": {"r²SCAN+rVV10": {"highest_filled": -5.65, "lowest_empty": -1.7}, "HSE06-D3(BJ)": {"highest_filled": -6.23, "lowest_empty": -1.33}}, "dipole_e_Å": 0.53}, {"state": "the leaving gas", "is": "a molecule of C₂H₇N", "lengths_Å": {"H142–N133": 1.01}, "bonded_neighbours_Å": {"N133": "H142 1.01, C132 1.45, C134 1.45", "H142": "N133 1.01"}, "bader_charges_e": {"N133": -1.03, "H142": 0.34}, "homo_lumo_gap_eV": {"r²SCAN+rVV10": 5.15, "HSE06-D3(BJ)": 5.6}}]}, "structures": {"about": "Positions in Å of the reacting groups and the atoms that hold them, with the vacuum along +z. The slab is periodic in its plane, so two bonded atoms may be printed a cell apart. The minima and saddles are r²SCAN+rVV10's.", "the path's start": "Hf112 1.21 11.30 15.87; C132 -1.68 10.10 16.85; N133 -0.75 11.08 16.33; C134 -1.46 12.14 15.61; H135 -2.24 9.63 16.03; H136 -1.15 9.32 17.39; H137 -2.41 10.56 17.53; H138 -0.76 12.79 15.08; H139 -2.04 12.78 16.29; H140 -2.14 11.72 14.86; S141 -0.83 12.37 19.65; H142 -0.64 11.92 18.38; H143 -1.56 11.30 19.98", "the saddle": "Hf112 1.18 11.30 15.90; C132 -1.68 9.71 16.24; N133 -0.88 10.93 16.27; C134 -1.58 12.06 15.64; H135 -1.81 9.35 15.22; H136 -1.20 8.94 16.84; H137 -2.67 9.91 16.67; H138 -0.87 12.87 15.39; H139 -2.32 12.49 16.33; H140 -2.07 11.75 14.72; S141 -0.62 11.95 19.01; H142 -0.81 11.29 17.48; H143 -0.59 10.74 19.60", "the path's end": "Hf112 1.23 11.31 16.10; C132 -1.23 9.14 15.34; N133 -0.94 10.44 15.99; C134 -1.75 11.54 15.43; H135 -0.83 9.13 14.33; H136 -0.77 8.34 15.92; H137 -2.31 8.98 15.29; H138 -1.64 12.41 16.08; H139 -2.81 11.27 15.37; H140 -1.39 11.79 14.44; S141 0.07 12.08 18.31; H142 -1.19 10.37 16.97; H143 -0.10 10.88 18.88"}, "notes_on_the_results": {"doubts": ["Another proposed path, which might be lower, came to nothing in DFT. Its hardest step came after the ligand was freed."]}, "run_times": ["search for the lowest product with the learned potential PET-MAD and D3(BJ), 2 runs (143 to 150 atoms): 647 to 883 s each on 16 vCPUs (AMD EPYC, Intel Xeon).", "first guesses at the step's saddles with the learned potential PET-MAD and D3(BJ), 2 runs (143 to 150 atoms): 430 to 497 s each on 16 vCPUs (Intel Xeon).", "relaxations with a learned potential, and not DFT, 3 runs (133 to 143 atoms): 42 to 47 s each on one shared H100.", "checks of the proposed structures with the learned potential PET-MAD and D3(BJ), 3 runs (143 to 150 atoms): 74 to 372 s each on 8 vCPUs (AMD EPYC).", "r²SCAN+rVV10 relaxation in our DFT code, with the learned potential PET-MAD choosing the steps, 18 runs (112 to 143 atoms): 32 to 315 s each on 16 vCPUs (AMD EPYC, Intel Xeon, Intel Xeon Platinum 8488C).", "r²SCAN+rVV10 single point in our DFT code, with a search for lower electronic states, 21 runs (112 to 143 atoms): 43 to 1,250 s each on 16 vCPUs (AMD EPYC, Intel Xeon, Intel Xeon Platinum 8259CL).", "r²SCAN+rVV10 relaxation of a molecule in our DFT code, with the learned potential PET-MAD choosing the steps (38 atoms): 103 s on 16 vCPUs (AMD EPYC).", "r²SCAN+rVV10 single point of a molecule in our DFT code, with a search for lower electronic states (38 atoms): 48 s on 16 vCPUs (AMD EPYC).", "search for the step's paths with the learned potential PET-MAD and D3(BJ) (143 atoms): 12,612 s on 16 vCPUs (AMD EPYC).", "searches for saddles and their ends with a learned potential, and not DFT, 3 runs (143 atoms): 31 to 332 s each on one shared H100.", "turning groups about their bonds, with no energies: 5 s on 4 vCPUs (Intel Xeon).", "r²SCAN+rVV10 relaxation of a molecule in our DFT code, with the learned potential PET-MAD choosing the steps, 3 runs (3 to 10 atoms): 14 to 43 s each on 8 vCPUs (AMD EPYC, Intel Xeon).", "r²SCAN+rVV10 single point of a molecule in our DFT code, with a search for lower electronic states, 3 runs (3 to 10 atoms): 20 to 100 s each on 8 vCPUs (AMD EPYC, Intel Xeon).", "r²SCAN+rVV10 search for saddles and their ends in our DFT code, with the learned potential PET-MAD choosing the steps (143 atoms): 5,204 s on 16 vCPUs (AMD EPYC).", "rev-vdW-DF2 single point in our DFT code, with a search for lower electronic states, 2 runs (133 to 140 atoms): 69 to 122 s each on 16 vCPUs (AMD EPYC, AMD EPYC 9755).", "RPBE single point in our DFT code, with a search for lower electronic states, 2 runs (133 to 140 atoms): 44 to 80 s each on 16 vCPUs (AMD EPYC, AMD EPYC 9755).", "HSE06-D3(BJ) single point in our DFT code, with a search for lower electronic states (133 atoms): 203 s on 16 vCPUs (AMD EPYC).", "ωB97M-V single point in our DFT code, with a search for lower electronic states (133 atoms): 1,023 s on 16 vCPUs (AMD EPYC).", "rev-vdW-DF2 single point of a molecule in our DFT code, with a search for lower electronic states, 2 runs (3 to 10 atoms): 12 to 23 s each on 8 vCPUs (AMD EPYC).", "RPBE single point of a molecule in our DFT code, with a search for lower electronic states, 2 runs (3 to 10 atoms): 6 to 17 s each on 8 vCPUs (AMD EPYC).", "HSE06-D3(BJ) single point of a molecule in our DFT code, with a search for lower electronic states, 2 runs (3 to 10 atoms): 11 to 27 s each on 8 vCPUs (AMD EPYC).", "ωB97M-V single point of a molecule in our DFT code, with a search for lower electronic states, 2 runs (3 to 10 atoms): 30 to 93 s each on 8 vCPUs (AMD EPYC).", "HSE06-D3(BJ) single point in our DFT code, with a search for lower electronic states (140 atoms): 14 s on one H200.", "ωB97M-V single point in our DFT code, with a search for lower electronic states (140 atoms): 30 s on one H200.", "rev-vdW-DF2 single points on 4 structures in our DFT code, with a search for lower electronic states (143 atoms): 301 s on 16 vCPUs (Intel Xeon 6975P-C).", "RPBE single points on 4 structures in our DFT code, with a search for lower electronic states (143 atoms): 329 s on 16 vCPUs (AMD EPYC 9755).", "HSE06-D3(BJ) single points on 4 structures in our DFT code, with a search for lower electronic states (143 atoms): 1,552 s on 16 vCPUs (Intel Xeon 6975P-C).", "a run of our DFT code that needed more memory (143 atoms): 4,838 s on 16 vCPUs (Intel Xeon).", "ωB97M-V single points on 4 structures in our DFT code, with a search for lower electronic states (143 atoms): 3,151 s on 32 vCPUs (Intel Xeon).", "r²SCAN+rVV10 force constants by finite differences in our DFT code, 5 runs (133 to 143 atoms): 425 to 1,865 s each on 16 vCPUs (AMD EPYC, AMD EPYC 9755).", "r²SCAN+rVV10 force constants by finite differences in our DFT code, 2 runs (3 to 10 atoms): 31 to 305 s each on 8 vCPUs (AMD EPYC)."]}